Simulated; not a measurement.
{"formula": "NbV2O6", "space_group": "P1", "property": "piezoelectric response", "method": {"name": "r²SCAN+U (U = 1 eV on V), from the Berry phases and stresses of strained cells, the Born charges and the vibrations at Γ, at 0 K, with those charges from Berry phases, and with the electronic permittivity in HSE06, in its magnetic order", "program": "dft", "known_error": "In our tests of r²SCAN on three crystals like wurtzite, d₃₃ was 2 to 20% from the measured one, and a soft crystal's coefficients, or those whose electrons' and atoms' parts largely cancel, can be much further off; none of those tests was on a magnet."}, "notes": ["Perturbation theory here doesn't take r²SCAN with spin, so the electronic permittivity, on which k² and g rest in part, is HSE06's. In our tests HSE06's electronic permittivity was 5% below the measured one in MnO, and 7 to 25% below PBEsol+U's in four oxides.", "The coefficients are the independent ones of one domain, in Voigt's notation, with x along a and y in the plane of a and b. e is for a held strain, and d for a free crystal.", "The remaining notes are on the crystal's structure and ground state.", "In our tests on oxides, the gap in r²SCAN with a U missed measured ones by 0.5 eV on average, and was about as often too wide as too narrow.", "r²SCAN+U can choose the wrong magnetic order, or give one to a crystal that really has none."], "values": {"largest_longitudinal_e_C_per_m2": 2.92, "largest_longitudinal_d_pC_per_N": 11.3, "largest_shear_d_pC_per_N": 14.4, "size_of_hydrostatic_d_pC_per_N": 9.5, "largest_longitudinal_g_mV_m_per_N": 63.2, "largest_thickness_coupling_k2_percent": 16.6, "largest_shear_thickness_coupling_k2_percent": 7.5, "largest_clamped_film_e31f_C_per_m2": 1.09, "largest_harvesting_figure_GPa": 5.6, "e_C_per_m2": {"e11": -2.67, "e12": -0.7, "e13": -0.54, "e14": -0.32, "e15": -0.39, "e16": -0.16, "e21": 0.27, "e22": -0.49, "e23": -0.85, "e24": -0.19, "e25": 0.02, "e26": -0.31, "e31": -1.0, "e32": -0.34, "e33": -0.72, "e34": -0.33, "e35": -0.28, "e36": 0.06}, "d_pC_per_N": {"d11": -10.8, "d12": 0.9, "d13": 1.6, "d14": -2.2, "d15": -2.9, "d16": -2.8, "d21": 3.2, "d22": -2.8, "d23": -3.3, "d24": -2.6, "d25": 1.8, "d26": -8.0, "d31": -3.3, "d32": 0.9, "d33": -1.5, "d34": -3.1, "d35": -2.6, "d36": 1.5}}, "structure": {"cell": {"a": 3.711, "b": 5.093, "c": 6.162, "alpha": 67.98, "beta": 78.98, "gamma": 73.45}, "sites": [["Nb", "1a", 0, 0, 0], ["V", "1a", 0.3406, 0.2133, 0.3736], ["V", "1a", 0.9688, 0.6927, 0.5639], ["O", "1a", 0.1274, 0.277, 0.6838], ["O", "1a", 0.1777, 0.6304, 0.2644], ["O", "1a", 0.4741, 0.1386, 0.0553], ["O", "1a", 0.4928, 0.7565, 0.5475], ["O", "1a", 0.892, 0.1128, 0.3434], ["O", "1a", 0.9295, 0.7655, 0.857]], "relaxed_in": "r²SCAN+U (U = 1 eV on V)", "starting_structure": "a calculated one from the Alexandria database"}, "ground_state": {"method": "r²SCAN+U", "program": "dft", "energy_above_hull_meV_per_atom": 69, "magnetic_order": "antiferromagnetic"}, "notes_on_the_results": {"notes": ["Elastic constants, with the atoms free and no field: C₁₁ = 266, C₁₂ = 100, C₁₃ = 100, C₂₂ = 220, C₂₃ = 99.7, C₃₃ = 292, C₄₄ = 91.0, C₅₅ = 79.5 and C₆₆ = 48.7 GPa, among others.", "The longitudinal e is largest in size along (x, y, z) = (0.96, 0.05, 0.28), at −2.92 C/m². Of that, −0.02 comes from the electrons with the atoms held, and −2.90 from the atoms' shifts.", "A plate's most nearly longitudinal thickness vibration has a coupling k² of up to 16.6%, with the plate's normal along (x, y, z) = (0.99, 0.10, 0.14). Along it, the static permittivity with the cell held is 16.7, and the stiffness against stretching is 273 GPa. A shear thickness vibration's k² is up to 7.5%, with the normal along (x, y, z) = (−0.69, 0.64, 0.34). Its motion is along (x, y, z) = (0.69, 0.44, 0.58), with an e of 0.91 C/m² in size and a stiffness at zero field of 76.0 GPa. The static permittivity along that normal is 15.3.", "In a film that its substrate holds in the plane, the transverse coefficient e₃₁,f, which is the charge on its faces for a stretch in the plane, is up to 1.09 C/m² in size, with the film's normal along (x, y, z) = (0.20, −0.36, 0.91). With that normal, e₃₁,f is −1.09 C/m² for a stretch along (x, y, z) = (0.96, −0.10, −0.26), against −0.13 for one across that. Of the −1.09, +0.17 comes from the electrons with the atoms held, and −1.26 from the atoms' shifts, to which the vibration at 263 cm⁻¹ (61% O and 31% Nb, by kinetic energy) gives −0.74. The harvesting figure e₃₁,f²/ε is up to 5.6 GPa, with the normal along (x, y, z) = (0.18, −0.38, 0.91), where the film's relative permittivity is 24.1.", "In size, the largest longitudinal d is 11.3 pC/N, along (x, y, z) = (0.98, 0.00, 0.19). The largest voltage coefficient g of a plate with electrodes on its faces, which is d over the free crystal's permittivity, both along its normal, is 63.2 mV m/N, along (x, y, z) = (0.99, 0.11, 0.06). The largest shear coefficient of any cut is 14.4 pC/N in size, with the field along (x, y, z) = (0.62, −0.61, 0.50), and the shear in a plane that contains the field. The hydrostatic coefficient, which is the polarisation that an equal pressure on all sides gives, is 9.5 pC/N in size.", "For comparison, the crystal was relaxed again and calculated wholly in PBEsol, with a U of 2.4 eV on V. Its volume there is 0.7% smaller. That gives a largest longitudinal e of 2.81 C/m² and d of 11.2 pC/N. That relaxation, and any run in PBEsol with phonons or Berry phases, count in this record's times, but not in its values."]}, "run_times": {"this_property": ["r²SCAN+U finite-difference Γ-point phonons with their ground state (18 atoms, 120 k-points, spin-polarised): 76 min on 16 vCPUs (AMD EPYC).", "r²SCAN+U single point with Berry-phase polarisation, 68 runs (18 atoms, spin-polarised): from 85 s (180 k-points) to 5.6 min (252 k-points) on 16 vCPUs, summing to 3.7 h.", "HSE06 single point (18 atoms, 45 k-points, spin-polarised): 7.5 min on 16 vCPUs (AMD EPYC).", "HSE06 DFPT permittivity and Born charges with their ground state (18 atoms, 45 k-points, 96-point k-mesh for the field's response in a reduced basis, 12-point k-mesh for the exact exchange in that response, spin-polarised): 97 min on 32 vCPUs (AMD EPYC).", "PBEsol+U single point, 4 runs (18 atoms, spin-polarised): from 15 s (36 k-points, light settings) to 23 s (48 k-points) on 4 vCPUs (AMD EPYC), summing to 75 s.", "PBEsol+U single point (18 atoms, 210 k-points, spin-polarised): 27 s on 16 vCPUs (AMD EPYC).", "PBEsol+U search for the lowest filling of the orbitals, 2 runs (18 atoms, 12 k-points, spin-polarised, light settings): 7 to 21 s each on 4 vCPUs (AMD EPYC).", "PBEsol+U relaxation (18 atoms, 48 k-points, spin-polarised, 7 steps): 26 s on 16 vCPUs (AMD EPYC).", "PBEsol+U single point with band energies, 3 runs (18 atoms, 210 k-points, spin-polarised): from 29 s (bands at 15 k-points) to 51 s (bands at 185 k-points) on 16 vCPUs (AMD EPYC), summing to 1.9 min.", "PBEsol+U DFPT Γ-point phonons, permittivity and Born charges with their ground state (18 atoms, 120 k-points, 480-point k-mesh for the field's response in a reduced basis, spin-polarised): 60 min on 32 vCPUs (AMD EPYC).", "PBEsol+U single point with Berry-phase polarisation, 13 runs (18 atoms, 180 k-points, spin-polarised): 72 s to 2.3 min each on 16 vCPUs, summing to 22 min.", "Together these used 171 vCPU-hours."]}}